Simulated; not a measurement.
{"formula": "CaSb10O10S6", "space_group": "C2/c", "property": "Bader charges", "method": {"name": "r²SCAN, with Bader's analysis of the density", "program": "our DFT code", "known_error": "In our tests on over 100 crystals, our DFT code's and VASP's mean charges of an element differed by 0.01 e in the median, and by about 0.3 e at most, in perchlorates, where our DFT code's match a calculation with all the electrons."}, "notes": ["Sites are numbered by element in the order of the structure's list, and are given only where an element's atoms differ by 0.05 e or more.", "A Bader charge is not an oxidation state: in a salt it's usually smaller, and in an alloy it also counts how the atoms share the space.", "Our own script averages the atoms' charges, and gives any maximum of the density on a bond between two like atoms of a non-metal or metalloid to those atoms.", "The values leave out spin–orbit coupling.", "The remaining notes are on the crystal's structure and ground state.", "A crystal with this formula and space group has been made, but this one began from another, predicted structure, and needn't have the same arrangement of atoms.", "The gap in r²SCAN is typically 20 to 30% too narrow, by our tests."], "values": {"mean_charges_e": {"Ca": 1.66, "Sb": 1.68, "O": -1.31, "S": -0.91}, "charges_of_unlike_sites_e": {"Sb1": 1.9, "Sb2": 1.93, "Sb3": 1.89, "Sb4": 1.45, "Sb5": 1.25, "S1": -0.87, "S2": -0.91, "S3": -0.95}, "mean_basin_volumes_Å3": {"Ca": 11.7, "Sb": 23.2, "O": 14.4, "S": 28.6}}, "structure": {"cell": {"a": 26.199, "b": 5.672, "c": 17.343, "beta": 119.65}, "sites": [["Ca", "4e", 0, 0.0353, 0.25], ["Sb", "8f", 0.0557, 0.0708, 0.0893], ["Sb", "8f", 0.0552, 0.487, 0.413], ["Sb", "8f", 0.0937, 0.4047, 0.7484], ["Sb", "8f", 0.1713, 0.0996, 0.4554], ["Sb", "8f", 0.2383, 0.3749, 0.1574], ["O", "8f", 0.0253, 0.3646, 0.1752], ["O", "8f", 0.0284, 0.1621, 0.4866], ["O", "8f", 0.04, 0.1562, 0.6616], ["O", "8f", 0.0612, 0.3021, 0.8236], ["O", "8f", 0.0855, 0.2217, 0.374], ["S", "8f", 0.1659, 0.0386, 0.3096], ["S", "8f", 0.1961, 0.2557, 0.6732], ["S", "8f", 0.2043, 0.4931, 0.9771]], "relaxed_in": "r²SCAN", "starting_structure": "a calculated one from the Alexandria database"}, "ground_state": {"method": "r²SCAN", "program": "our DFT code", "energy_above_hull_meV_per_atom": 0, "magnetic_order": "none"}, "run_times": {"this_property": ["Our DFT code, r²SCAN single point with Bader charges (54 atoms, 40 k-points): 82 s on 16 vCPUs (Intel Xeon)."]}}